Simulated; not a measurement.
{"material": "amorphous SiO₂/largely crystalline HfO₂ with an oxide layer of 75% Ti and 25% Ga", "family": "dipole layers between amorphous silica and largely crystalline hafnia", "design": {"dopant": "Ga", "codopant": "Ti", "share": 75}, "added_cations_1e14_per_cm2": {"Ga": 1.81, "Ti": 5.44}, "method": "Learned potentials made this structure. NEP89 quenched the two films, and PET-MAD relaxed them, and then, with every mass set to 25 u, melted the middle of the stack at 5000 K, held it at 3200 K for 4.5 ps, cooled it to 1400 K in 9 ps and then to 100 K, and relaxed it. r²SCAN at 500 eV (PAW, Γ point, dipole correction) then relaxed it for up to 12 steps, towards 0.12 eV/Å. Atoms tagged 0 stayed where the potentials put them, and those tagged 2 moved as one body. The undoped stacks' and crystalline oxides' values were calculated beforehand in the DFT code, with the same PAW files. A threshold shift is the vacuum step of a blank, which is the same stack with a layer of HfO₂, less this stack's.", "check_against_measurements": "This method missed its check: for six elements, differences between mean shifts were 0.32 V off, where 0.25 was allowed and predicting no change gives 0.44. That supports a large change's direction, and not its size. The other quantities are unchecked. No measured shift was compared for Ga. Measured with Ti alone, in other stacks: about +0.25 V for 1 nm of its oxide (Maeng et al., Applied Physics Letters 96, 082905, 2010).", "limits": "There is no silicon channel, gate metal or fixed charge, and the layer was put at the interface by hand. The potentials have no explicit long-range electrostatics. PET-MAD's energies favour large dipoles more than r²SCAN's do, so it probably exaggerates differences between layers. The slab's free faces can set its gap. The melt's height is fixed by an assumed volume for each oxide, which the added thickness mostly repeats.", "note": "This is one small glass. Its step scatters from glass to glass by 0.6 to 1.2 V, depending on the layer, so only the mean of many is a prediction. A state's shares are as the DFT code divides it among the atoms, and another division would give other shares.", "zero_of_the_shifts": "The blank only adds HfO₂ to HfO₂, which should shift nothing, yet its vacuum step lies 0.26 ± 0.05 V from that of the stack with no layer, for an unknown cause. So the zero of these shifts is unsure by about that much, and those from the blank were mostly more negative than the measured ones.", "threshold_shift_of_all_cells_V": {"mean": 0.003, "standard_error": 0.065, "cells": 126, "mean_from_the_stack_with_no_layer": 0.259}, "left_out_of_the_mean_because": "the gap was under 0.2 eV", "r2SCAN": {"vacuum_step_hafnia_less_silica_eV": -2.827, "slab_gap_eV": 0.034, "highest_filled_state_shares": {"O": 0.95, "Si": 0.04, "Hf": 0.0, "Ti": 0.0, "Ga": 0.0}, "lowest_empty_state_shares": {"O": 0.21, "Si": 0.0, "Hf": 0.03, "Ti": 0.75, "Ga": 0.01}, "threshold_shift_V": 1.036, "largest_force_left_eV_per_angstrom": 0.097, "dopants": {"Ga": {"effective_coordination_number": 3.76, "oxygen_bond_angstrom": 1.836, "share_of_its_oxygens_on_Si": 0.5, "share_of_its_oxygens_on_Hf": 0.25}, "Ti": {"effective_coordination_number": 4.46, "oxygen_bond_angstrom": 1.889, "share_of_its_oxygens_on_Si": 0.04, "share_of_its_oxygens_on_Hf": 0.83}}, "Si_O_Si_bridges": 44, "oxygens_on_one_Si": 8, "O_O_bonds": 0}, "structure_from_the_learned_potentials": {"cell_angstrom": [10.5, 10.5, 29.0], "elements": "O O Si O Si O Si O O O O Si O Si O O Si O O O O O O Si O O O O Si O O O Si Si Si O O Si O O Si O Si O O Si Si O O Si O Si Si O Si Si O O O O O O O O O O O Si O O Si Si Hf O O Hf O Hf Hf O O O O O O Hf O Hf O O O O O Hf Hf O Hf Hf O O Hf Hf O O Hf Hf Hf O O Hf O Hf O O O O O O Hf Hf O O O Hf O Hf O O O O O O O O O O O O Hf O O O Hf Hf O Ti Ti O O O O O O O Ti Ti O O O O O Ga O Ti Ga Ti O", "tags": "11100011000100101010111111001111011110100100110001010000101110011011010122222211221222221121222212211121121121211122221212121121112111112112112111111111111111111111111", "positions_angstrom": [[7.125, 2.46, 10.41], [3.448, 5.096, 10.149], [0.738, 6.158, 10.889], [10.055, 2.446, 9.092], [4.059, 4.326, 6.142], [10.076, 6.903, 7.933], [3.346, 5.467, 11.706], [8.173, 1.115, 12.522], [9.13, 8.247, 6.055], [6.52, 6.773, 7.896], [8.006, 0.011, 5.987], [4.958, 8.096, 11.496], [5.602, 4.932, 6.076], [1.937, 6.441, 5.834], [1.321, 7.265, 9.855], [5.473, 0.71, 6.724], [6.98, 5.056, 12.092], [7.048, 4.171, 8.128], [7.701, 6.487, 12.28], [9.766, 10.467, 7.84], [9.139, 0.306, 10.274], [5.56, 8.081, 10.017], [3.84, 9.25, 11.632], [3.43, 10.037, 12.97], [4.873, 3.094, 9.334], [10.021, 6.9, 11.59], [3.003, 5.303, 5.296], [2.064, 6.485, 7.459], [9.149, 0.006, 11.836], [6.166, 5.03, 13.52], [2.101, 3.064, 9.465], [4.81, 8.446, 15.544], [3.913, 1.186, 6.568], [8.596, 7.559, 11.411], [6.375, 3.627, 9.523], [6.059, 8.479, 12.644], [1.847, 5.972, 12.03], [9.46, 9.825, 6.35], [6.339, 4.888, 10.628], [7.665, 1.368, 8.181], [1.809, 9.397, 6.091], [8.094, 7.679, 9.886], [6.841, 5.403, 7.073], [6.835, 9.361, 8.1], [8.628, 9.01, 12.097], [0.64, 3.148, 10.107], [6.793, 7.977, 8.955], [0.389, 10.054, 5.566], [3.007, 0.001, 5.858], [5.386, 1.541, 14.179], [3.948, 2.685, 5.849], [3.451, 3.855, 9.083], [1.074, 7.456, 8.294], [0.328, 6.162, 5.529], [9.141, 1.09, 8.856], [9.542, 6.713, 6.407], [1.131, 1.74, 14.349], [3.537, 4.511, 7.622], [4.843, 0.047, 13.773], [5.899, 2.289, 12.82], [0.251, 4.73, 10.279], [3.166, 1.264, 8.014], [1.465, 8.93, 7.654], [0.684, 2.464, 11.616], [4.394, 6.672, 11.976], [2.218, 7.992, 5.329], [0.065, 0.142, 12.607], [7.326, 2.376, 12.016], [8.254, 5.712, 6.293], [2.638, 0.845, 12.473], [6.946, 0.243, 7.23], [1.128, 1.384, 12.756], [9.758, 8.894, 23.267], [2.755, 2.397, 21.698], [8.004, 4.801, 23.694], [8.007, 0.987, 22.179], [9.753, 2.399, 21.695], [4.506, 0.987, 22.182], [2.543, 8.561, 15.954], [8.079, 1.207, 19.952], [2.755, 7.645, 21.682], [1.006, 10.039, 23.699], [7.949, 8.814, 19.862], [8.009, 10.043, 23.7], [9.757, 5.118, 21.879], [6.257, 8.896, 23.271], [6.255, 10.372, 21.889], [1.008, 6.232, 22.162], [6.594, 3.916, 17.935], [0.814, 3.86, 19.832], [4.503, 10.042, 23.704], [9.134, 3.478, 17.847], [9.762, 7.645, 21.679], [2.757, 3.65, 23.28], [6.256, 3.654, 23.275], [8.004, 2.357, 23.651], [2.69, 3.182, 19.668], [9.755, 3.651, 23.277], [9.758, 10.372, 21.883], [8.026, 3.844, 20.014], [4.364, 0.25, 18.348], [7.483, 2.58, 16.653], [4.508, 2.355, 23.655], [4.548, 3.844, 19.882], [6.325, 7.596, 19.563], [1.006, 0.986, 22.177], [9.825, 2.665, 19.631], [0.936, 6.788, 20.069], [1.006, 7.596, 23.637], [9.719, 7.71, 19.455], [1.007, 4.795, 23.695], [9.484, 10.047, 15.792], [2.075, 3.698, 16.287], [2.956, 9.534, 19.205], [6.256, 5.118, 21.874], [8.009, 7.603, 23.633], [6.252, 2.398, 21.695], [2.758, 5.115, 21.881], [2.69, 7.377, 19.313], [8.007, 6.236, 22.16], [2.673, 9.127, 14.042], [4.508, 4.799, 23.696], [3.276, 10.412, 16.536], [2.756, 8.894, 23.27], [1.005, 1.264, 19.875], [7.776, 10.307, 18.552], [1.002, 2.352, 23.652], [4.518, 6.826, 20.015], [3.6, 4.265, 12.73], [6.522, 1.464, 15.275], [6.258, 7.648, 21.681], [3.658, 7.257, 17.329], [1.275, 8.32, 17.875], [3.033, 1.926, 18.07], [6.707, 7.057, 15.125], [6.5, 6.525, 17.819], [4.51, 7.602, 23.633], [6.224, 1.346, 18.04], [6.131, 2.753, 19.665], [2.756, 10.37, 21.886], [10.116, 9.733, 19.216], [4.645, 1.197, 20.082], [4.507, 6.234, 22.16], [2.257, 1.749, 16.038], [8.938, 8.763, 17.159], [6.283, 8.782, 14.386], [5.329, 6.835, 16.435], [0.464, 8.765, 15.441], [7.814, 4.031, 15.437], [4.422, 5.283, 15.762], [7.828, 9.607, 14.743], [1.555, 6.517, 15.98], [4.172, 2.468, 14.811], [0.752, 0.614, 16.955], [2.686, 5.292, 16.782], [8.077, 4.941, 18.517], [8.023, 6.368, 19.954], [8.027, 3.819, 12.35], [5.88, 9.302, 18.463], [8.645, 0.924, 17.03], [9.376, 6.426, 15.039], [7.777, 5.623, 14.672], [9.543, 6.287, 17.908], [1.18, 10.292, 18.601], [4.584, 4.25, 14.198], [10.267, 7.149, 16.349], [2.643, 5.219, 18.562]]}, "structure_after_r2SCAN": {"cell_angstrom": [10.5, 10.5, 29.0], "elements": "O O Si O Si O Si O O O O Si O Si O O Si O O O O O O Si O O O O Si O O O Si Si Si O O Si O O Si O Si O O Si Si O O Si O Si Si O Si Si O O O O O O O O O O O Si O O Si Si Hf O O Hf O Hf Hf O O O O O O Hf O Hf O O O O O Hf Hf O Hf Hf O O Hf Hf O O Hf Hf Hf O O Hf O Hf O O O O O O Hf Hf O O O Hf O Hf O O O O O O O O O O O O Hf O O O Hf Hf O Ti Ti O O O O O O O Ti Ti O O O O O Ga O Ti Ga Ti O", "tags": "11100011000100101010111111001111011110100100110001010000101110011011010122222211221222221121222212211121121121211122221212121121112111112112112111111111111111111111111", "positions_angstrom": [[7.173, 2.571, 10.319], [3.408, 5.242, 10.056], [0.663, 6.188, 10.871], [10.055, 2.446, 9.092], [4.059, 4.326, 6.142], [10.076, 6.903, 7.933], [3.29, 5.653, 11.596], [7.939, 1.134, 12.416], [9.13, 8.247, 6.055], [6.52, 6.773, 7.896], [8.006, 0.011, 5.987], [4.895, 8.335, 11.441], [5.602, 4.932, 6.076], [1.937, 6.441, 5.834], [1.266, 7.305, 9.864], [5.473, 0.71, 6.724], [6.89, 5.091, 12.156], [7.048, 4.171, 8.128], [7.698, 6.527, 12.403], [9.766, 10.467, 7.84], [9.158, 0.31, 10.285], [5.555, 8.149, 10.0], [3.875, 9.604, 11.512], [3.459, 10.27, 12.916], [4.853, 3.196, 9.428], [9.971, 6.932, 11.617], [3.003, 5.303, 5.296], [2.064, 6.485, 7.459], [9.002, 0.057, 11.841], [6.036, 5.189, 13.514], [2.085, 3.132, 9.579], [5.011, 9.056, 15.641], [3.913, 1.186, 6.568], [8.559, 7.593, 11.435], [6.351, 3.737, 9.529], [5.983, 8.724, 12.599], [1.765, 6.005, 12.005], [9.46, 9.825, 6.35], [6.356, 5.007, 10.64], [7.665, 1.368, 8.181], [1.809, 9.397, 6.091], [8.06, 7.642, 9.92], [6.841, 5.403, 7.073], [6.835, 9.361, 8.1], [8.554, 9.04, 12.116], [0.585, 3.2, 10.107], [6.793, 7.977, 8.955], [0.389, 10.054, 5.566], [3.007, 0.001, 5.858], [5.269, 1.963, 14.023], [3.948, 2.685, 5.849], [3.423, 3.894, 9.094], [1.074, 7.456, 8.294], [0.328, 6.162, 5.529], [9.141, 1.09, 8.856], [9.542, 6.713, 6.407], [0.756, 1.922, 14.404], [3.537, 4.511, 7.622], [4.818, 0.401, 13.738], [5.701, 2.474, 12.542], [0.156, 4.775, 10.25], [3.166, 1.264, 8.014], [1.465, 8.93, 7.654], [0.527, 2.537, 11.633], [4.206, 6.958, 11.907], [2.218, 7.992, 5.329], [-0.172, 0.28, 12.769], [7.207, 2.462, 11.916], [8.254, 5.712, 6.293], [2.445, 0.996, 12.655], [6.946, 0.243, 7.23], [0.919, 1.517, 12.818], [9.802, 9.595, 23.073], [2.798, 3.098, 21.504], [8.047, 5.502, 23.5], [8.051, 1.688, 21.984], [9.796, 3.1, 21.501], [4.549, 1.688, 21.988], [2.588, 9.1, 15.875], [8.123, 1.866, 19.725], [2.798, 8.346, 21.488], [1.05, 10.74, 23.505], [8.012, 9.476, 19.595], [8.053, 10.744, 23.505], [9.8, 5.818, 21.685], [6.301, 9.597, 23.077], [6.299, 11.073, 21.695], [1.052, 6.934, 21.968], [6.651, 4.567, 17.69], [0.858, 4.493, 19.674], [4.547, 10.743, 23.51], [9.191, 4.172, 17.673], [9.805, 8.346, 21.485], [2.8, 4.351, 23.086], [6.299, 4.354, 23.081], [8.048, 3.058, 23.457], [2.741, 3.815, 19.461], [9.798, 4.352, 23.083], [9.801, 11.072, 21.689], [8.053, 4.508, 19.824], [4.427, 0.899, 18.135], [7.556, 3.288, 16.371], [4.551, 3.056, 23.461], [4.608, 4.473, 19.682], [6.379, 8.273, 19.374], [1.05, 1.687, 21.983], [9.858, 3.338, 19.434], [0.985, 7.401, 19.898], [1.05, 8.298, 23.443], [9.8, 8.396, 19.267], [1.05, 5.496, 23.501], [9.608, 10.817, 15.458], [1.975, 4.276, 15.994], [3.046, 10.147, 19.001], [6.3, 5.819, 21.68], [8.053, 8.304, 23.439], [6.295, 3.099, 21.5], [2.802, 5.816, 21.687], [2.735, 8.022, 19.153], [8.051, 6.937, 21.966], [2.891, 9.175, 13.932], [4.551, 5.5, 23.501], [3.24, 10.993, 16.343], [2.8, 9.595, 23.075], [1.098, 1.938, 19.734], [7.85, 10.97, 18.279], [1.046, 3.053, 23.458], [4.567, 7.479, 19.835], [3.609, 4.452, 12.599], [6.47, 2.212, 15.038], [6.302, 8.349, 21.487], [3.615, 7.797, 17.196], [1.235, 8.947, 17.832], [3.086, 2.576, 17.834], [6.66, 7.478, 14.94], [6.559, 7.142, 17.682], [4.554, 8.303, 23.439], [6.274, 1.994, 17.813], [6.194, 3.401, 19.436], [2.8, 11.071, 21.692], [10.157, 10.427, 19.132], [4.667, 1.85, 19.868], [4.55, 6.935, 21.966], [2.214, 2.32, 15.911], [9.071, 9.543, 16.943], [6.327, 9.254, 14.3], [5.348, 7.339, 16.316], [0.604, 9.506, 15.346], [8.113, 4.709, 15.212], [4.288, 5.806, 15.627], [7.85, 10.142, 14.646], [1.479, 7.158, 15.89], [4.009, 2.822, 14.677], [0.742, 1.296, 16.952], [2.58, 5.858, 16.6], [8.117, 5.626, 18.322], [8.077, 7.042, 19.788], [7.926, 3.848, 12.392], [5.934, 9.977, 18.304], [8.68, 1.625, 16.71], [9.382, 7.299, 14.832], [7.936, 6.277, 14.412], [9.527, 6.998, 17.716], [1.221, 10.93, 18.499], [4.402, 4.674, 14.161], [10.235, 7.927, 16.2], [2.664, 5.727, 18.371]]}, "run_times": ["melt and quench of 2 cells with the learned potential PET-MAD, 64 runs (167 atoms): 2,525 to 5,817 s each on 4 vCPUs (AMD EPYC, Intel Xeon).", "r²SCAN relaxation, 128 runs (167 atoms): 104 to 1,191 s each on 16 vCPUs (AMD EPYC, Intel Xeon).", "HSE06 single point, 4 runs (167 atoms): 773 to 1,158 s each on 16 vCPUs (Intel Xeon)."]}